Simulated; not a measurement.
{"formula": "BaRuSi", "space_group": "Cmcm", "property": "plasma frequency and Fermi velocity", "method": {"name": "r²SCAN+rVV10", "program": "The DFT code and BoltzTraP2 26.3.1", "known_error": "In our tests on 28 metals, its plasma frequencies missed the measured ones by 13% in the median and were mostly too high, most of all in the magnets Fe and FeSn, at 1.7 and 2.6 times the measured."}, "notes": ["BoltzTraP2 interpolated the bands from 546 irreducible k-points. The sums over the Fermi surface are at 300 K, without spin–orbit coupling. The plasma frequency is Drude's, unscreened. All electrons are taken to have one mean free path λ, which isn't calculated. Correlations that make electrons heavier are left out.", "These are the figures of the magnetic order that is given, and can change much with that order."], "caution": "The crystal's structure or ground state is in some doubt; see the notes after the results.", "structure": {"cell": {"a": 4.254, "b": 19.082, "c": 4.288}, "sites": [["Ba", "4c", 0, 0.1116, 0.25], ["Ru", "4c", 0, 0.7497, 0.25], ["Si", "4c", 0, 0.3031, 0.25]], "relaxed_in": "r²SCAN+rVV10", "starting_structure": "a calculated one from the Alexandria database"}, "values": {"plasma_frequency_eV": 2.16, "rms_fermi_velocity_1e5_m_per_s": 3.0, "resistivity_times_mean_free_path_1e-16_ohm_m2": 33.2, "lowest_plasma_frequency_eV": 1.94, "highest_plasma_frequency_eV": 2.26, "resistivity_times_mean_free_path_along_best_axis_1e-16_ohm_m2": 30.5, "resistivity_times_mean_free_path_along_worst_axis_1e-16_ohm_m2": 39.9, "spin_polarisation_of_current_percent": 24}, "ground_state": {"method": "r²SCAN+rVV10", "program": "dft", "energy_above_hull_meV_per_atom": 8, "magnetic_order": "ferromagnetic", "kind_of_order_is_decided_in_this_method": false}, "notes_on_the_results": {"notes": ["The plasma frequency is 2.26 eV along a, 2.25 along c and 1.94 along b, with a root mean square of 2.16.", "The resistivity times λ is 30.5 × 10⁻¹⁶ Ω m² along c, 30.7 along a and 39.9 along b, with a harmonic mean of 33.2.", "The mean plasma frequency is 1.70 eV for the majority spin and 1.33 eV for the minority spin, which add in squares. In these sums the two spins have 0.31 and 0.26 states per eV and atom, with root-mean-square velocities of 3.20 and 2.75 × 10⁵ m/s. With one relaxation time, the current's spin polarisation is 24%, in favour of the majority spin.", "The remaining notes are on the crystal's structure and ground state.", "The crystal lies 8 meV per atom above another structure of this formula, one from OQMD in space group P4/nmm.", "The magnetic order is undecided, since no order with opposed spins was tried. DFT often gives a metal weak moments that the real one lacks, so this one's may not be real."]}, "run_times": {"this_property": ["r²SCAN+rVV10 single point with band energies, 5 runs (6 atoms, 560 k-points, spin-polarised): from 17 s (bands at 85 k-points) to 35 s (bands at 224 k-points) on 16 vCPUs, summing to 1.9 min.", "BoltzTraP2, band interpolation and Boltzmann transport, 3 runs (6 atoms, 9 bands): from 3 s (224 irreducible k-points) to 5 s (546 irreducible k-points) on 4 vCPUs, summing to 12 s.", "Together these used 32 vCPU-minutes."]}}